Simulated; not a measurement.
{"material": "amorphous SiO₂/largely crystalline HfO₂ with an oxide layer of 75% La and 25% Ac", "family": "dipole layers between amorphous silica and largely crystalline hafnia", "design": {"dopant": "Ac", "codopant": "La", "share": 75}, "added_cations_1e14_per_cm2": {"Ac": 1.81, "La": 5.44}, "method": "Learned potentials made this structure. NEP89 quenched the two films, and PET-MAD relaxed them, and then, with every mass set to 25 u, melted the middle of the stack at 5000 K, held it at 3200 K for 4.5 ps, cooled it to 1400 K in 9 ps and then to 100 K, and relaxed it. r²SCAN at 500 eV (PAW, Γ point, dipole correction) then relaxed it for up to 12 steps, towards 0.12 eV/Å. Atoms tagged 0 stayed where the potentials put them, and those tagged 2 moved as one body. The undoped stacks' and crystalline oxides' values were calculated beforehand in the DFT code, with the same PAW files. A threshold shift is the vacuum step of a blank, which is the same stack with a layer of HfO₂, less this stack's.", "check_against_measurements": "This method missed its check: for six elements, differences between mean shifts were 0.32 V off, where 0.25 was allowed and predicting no change gives 0.44. That supports a large change's direction, and not its size. The other quantities are unchecked. No measured shift was compared for Ac.", "limits": "There is no silicon channel, gate metal or fixed charge, and the layer was put at the interface by hand. The potentials have no explicit long-range electrostatics. PET-MAD's energies favour large dipoles more than r²SCAN's do, so it probably exaggerates differences between layers. The slab's free faces can set its gap. The melt's height is fixed by an assumed volume for each oxide, which the added thickness mostly repeats.", "note": "This is one small glass. Its step scatters from glass to glass by 0.6 to 1.2 V, depending on the layer, so only the mean of many is a prediction. A state's shares are as the DFT code divides it among the atoms, and another division would give other shares.", "zero_of_the_shifts": "The blank only adds HfO₂ to HfO₂, which should shift nothing, yet its vacuum step lies 0.26 ± 0.05 V from that of the stack with no layer, for an unknown cause. So the zero of these shifts is unsure by about that much, and those from the blank were mostly more negative than the measured ones.", "threshold_shift_of_all_cells_V": {"mean": -0.598, "standard_error": 0.068, "cells": 128, "mean_from_the_stack_with_no_layer": -0.333}, "r2SCAN": {"vacuum_step_hafnia_less_silica_eV": -1.59, "slab_gap_eV": 3.964, "highest_filled_state_shares": {"O": 0.96, "Si": 0.04, "Hf": 0.0, "La": 0.0, "Ac": 0.0}, "lowest_empty_state_shares": {"O": 0.38, "Si": 0.0, "Hf": 0.61, "La": 0.0, "Ac": 0.0}, "threshold_shift_V": 0.065, "largest_force_left_eV_per_angstrom": 0.117, "dopants": {"Ac": {"effective_coordination_number": 6.15, "oxygen_bond_angstrom": 2.578, "share_of_its_oxygens_on_Si": 0.5, "share_of_its_oxygens_on_Hf": 0.5}, "La": {"effective_coordination_number": 4.94, "oxygen_bond_angstrom": 2.397, "share_of_its_oxygens_on_Si": 0.54, "share_of_its_oxygens_on_Hf": 0.38}}, "Si_O_Si_bridges": 42, "oxygens_on_one_Si": 13, "O_O_bonds": 0}, "structure_from_the_learned_potentials": {"cell_angstrom": [10.5, 10.5, 30.0], "elements": "O Si Si O O O Si O O O O Si O Si Si O Si Si O O O Si Si O O O O O O O O O Si O O O Si Si O O O Si O O O O Si O Si O Si O O O O Si O O Si Si O O Si Si O O Si O Si O O O Hf O O Hf O O Hf O O O Hf Hf Hf O O Hf O O Hf O O Hf O O O Hf O O O O O O Hf Hf O O O O O O O O O O O Hf Hf O O O O O O Hf Hf O O Hf O O Hf Hf Hf O O O O Hf O Hf Hf Hf O O O La Ac O Ac La O O O La O O O O La O La La", "tags": "11011110011110101111101110110111100101000000001100000110011111001001000012212211222112212211122211111112211121121222122111212212221122222111122111111111111111111111", "positions_angstrom": [[1.81, 3.238, 10.023], [2.046, 8.611, 9.683], [0.545, 3.571, 9.075], [0.598, 2.428, 16.826], [10.139, 4.348, 10.158], [8.681, 5.149, 12.158], [0.847, 1.565, 15.428], [4.433, 6.752, 5.488], [5.133, 9.379, 5.984], [3.876, 10.004, 13.406], [4.81, 5.47, 9.74], [9.716, 5.654, 10.953], [3.2, 9.674, 9.171], [8.955, 9.348, 7.124], [7.427, 7.655, 15.618], [5.259, 4.156, 5.544], [2.982, 2.651, 13.323], [6.291, 7.52, 12.978], [1.384, 0.065, 15.722], [7.064, 8.016, 17.133], [6.654, 3.4, 12.684], [8.358, 6.497, 8.378], [4.092, 9.337, 11.983], [6.005, 4.082, 15.152], [7.059, 1.705, 14.475], [4.256, 7.725, 7.925], [8.902, 6.593, 9.906], [1.945, 2.396, 14.571], [6.817, 6.023, 8.302], [6.959, 3.169, 17.37], [7.535, 8.401, 12.53], [8.122, 6.205, 15.414], [4.432, 0.133, 9.424], [9.848, 2.943, 8.1], [9.446, 10.3, 8.338], [3.812, 3.336, 16.73], [4.066, 5.213, 5.922], [5.975, 2.843, 14.087], [5.896, 3.523, 7.954], [5.955, 1.586, 6.028], [10.474, 4.151, 5.811], [6.244, 3.152, 6.408], [1.408, 8.662, 8.161], [2.59, 8.597, 5.92], [10.284, 9.016, 6.199], [8.441, 7.936, 7.698], [7.117, 4.712, 11.905], [0.957, 0.936, 9.862], [6.064, 0.06, 6.642], [7.864, 3.404, 6.222], [1.165, 8.214, 6.628], [2.559, 4.74, 5.474], [1.379, 4.453, 7.977], [9.182, 0.214, 11.059], [4.842, 7.888, 12.316], [1.242, 4.994, 6.426], [0.971, 6.608, 6.457], [2.62, 6.898, 9.641], [2.245, 1.755, 10.446], [10.2, 10.317, 9.857], [6.287, 5.956, 12.495], [6.986, 4.322, 10.327], [9.262, 3.897, 6.886], [3.867, 6.323, 8.715], [3.695, 1.556, 9.731], [5.434, 0.229, 8.142], [4.122, 8.143, 6.327], [10.463, 4.906, 15.027], [6.134, 4.733, 9.015], [9.126, 5.378, 7.528], [7.634, 10.082, 6.485], [3.843, 5.244, 7.521], [9.124, 10.087, 20.393], [5.592, 7.541, 22.709], [5.591, 10.264, 22.516], [0.383, 7.421, 19.016], [9.092, 7.541, 22.708], [7.344, 5.055, 24.471], [5.356, 4.462, 17.119], [5.393, 8.37, 19.499], [9.094, 10.264, 22.516], [0.341, 2.614, 24.521], [9.092, 3.762, 24.098], [7.415, 2.259, 19.098], [0.377, 2.238, 19.128], [3.841, 5.055, 24.471], [9.09, 2.29, 22.708], [5.69, 4.932, 20.377], [3.841, 7.863, 24.523], [7.342, 2.613, 24.526], [9.121, 4.821, 20.34], [9.859, 1.394, 14.772], [7.38, 3.682, 20.523], [9.093, 9.011, 24.099], [0.343, 7.863, 24.522], [0.343, 10.306, 24.473], [1.956, 6.97, 14.241], [1.962, 4.837, 20.321], [3.822, 5.776, 20.698], [0.619, 7.987, 17.066], [7.336, 6.214, 20.836], [7.4, 0.963, 20.884], [0.26, 8.87, 20.584], [0.341, 5.056, 24.471], [2.093, 3.761, 24.097], [7.418, 7.511, 19.094], [5.119, 3.493, 19.106], [3.903, 9.08, 17.227], [7.342, 10.304, 24.473], [1.6, 0.521, 18.707], [7.478, 8.931, 20.602], [9.094, 5.015, 22.513], [0.268, 3.642, 20.654], [2.093, 10.264, 22.516], [5.593, 5.015, 22.515], [5.593, 2.29, 22.71], [3.835, 0.433, 20.65], [5.593, 3.762, 24.098], [7.342, 6.426, 22.997], [4.491, 2.267, 13.784], [0.316, 0.956, 20.852], [2.917, 4.238, 13.111], [2.093, 2.29, 22.708], [1.666, 5.798, 18.563], [3.842, 2.614, 24.524], [3.842, 1.175, 22.999], [5.779, 10.14, 20.403], [7.343, 7.863, 24.525], [2.091, 5.015, 22.514], [2.092, 9.011, 24.098], [0.373, 6.165, 20.827], [9.073, 0.923, 18.779], [0.341, 6.425, 22.996], [5.593, 9.012, 24.099], [0.341, 1.175, 22.998], [2.092, 7.542, 22.706], [3.842, 10.305, 24.474], [9.221, 3.451, 18.692], [4.038, 6.13, 16.845], [1.938, 10.005, 20.394], [9.096, 6.237, 18.88], [7.341, 1.176, 22.999], [3.842, 6.426, 22.997], [3.977, 7.54, 18.368], [2.24, 3.138, 19.222], [5.042, 10.137, 10.887], [2.465, 1.745, 12.06], [9.812, 9.825, 16.826], [2.032, 4.894, 16.142], [0.387, 6.347, 11.798], [8.669, 3.588, 15.776], [2.986, 8.885, 15.2], [6.1, 7.71, 14.611], [2.714, 8.708, 11.355], [9.137, 8.749, 18.749], [2.765, 6.24, 12.109], [8.563, 8.781, 15.067], [2.414, 8.244, 19.464], [5.954, 0.79, 18.777], [5.936, 5.959, 18.619], [3.756, 1.575, 18.211], [0.522, 8.974, 10.325], [10.042, 6.82, 14.034], [8.236, 0.078, 13.079]]}, "structure_after_r2SCAN": {"cell_angstrom": [10.5, 10.5, 30.0], "elements": "O Si Si O O O Si O O O O Si O Si Si O Si Si O O O Si Si O O O O O O O O O Si O O O Si Si O O O Si O O O O Si O Si O Si O O O O Si O O Si Si O O Si Si O O Si O Si O O O Hf O O Hf O O Hf O O O Hf Hf Hf O O Hf O O Hf O O Hf O O O Hf O O O O O O Hf Hf O O O O O O O O O O O Hf Hf O O O O O O Hf Hf O O Hf O O Hf Hf Hf O O O O Hf O Hf Hf Hf O O O La Ac O Ac La O O O La O O O O La O La La", "tags": "11011110011110101111101110110111100101000000001100000110011111001001000012212211222112212211122211111112211121121222122111212212221122222111122111111111111111111111", "positions_angstrom": [[1.82, 3.21, 10.04], [2.046, 8.564, 9.691], [0.545, 3.571, 9.075], [0.8, 1.569, 16.618], [10.157, 4.35, 10.153], [8.684, 5.094, 12.109], [1.097, 0.81, 15.175], [4.433, 6.752, 5.488], [5.133, 9.379, 5.984], [3.994, 9.754, 13.35], [4.81, 5.467, 9.745], [9.719, 5.655, 10.948], [3.16, 9.687, 9.204], [8.955, 9.348, 7.124], [7.46, 7.024, 15.497], [5.259, 4.156, 5.544], [3.102, 2.186, 13.107], [6.278, 7.15, 12.854], [1.673, -0.683, 15.418], [6.966, 7.214, 17.01], [6.982, 3.058, 12.532], [8.358, 6.497, 8.378], [4.138, 9.117, 11.906], [6.183, 3.448, 14.959], [7.169, 1.132, 14.134], [4.256, 7.725, 7.925], [8.927, 6.603, 9.895], [2.18, 1.742, 14.396], [6.817, 6.023, 8.302], [7.094, 2.214, 17.07], [7.516, 8.004, 12.371], [8.157, 5.592, 15.222], [4.443, 0.089, 9.414], [9.848, 2.943, 8.1], [9.446, 10.3, 8.338], [3.994, 2.474, 16.487], [4.066, 5.213, 5.922], [6.166, 2.344, 13.77], [5.896, 3.523, 7.954], [5.955, 1.586, 6.028], [10.474, 4.151, 5.811], [6.244, 3.152, 6.408], [1.408, 8.662, 8.161], [2.59, 8.597, 5.92], [10.284, 9.016, 6.199], [8.441, 7.936, 7.698], [7.196, 4.479, 11.84], [0.972, 0.954, 9.613], [6.064, 0.06, 6.642], [7.864, 3.404, 6.222], [1.165, 8.214, 6.628], [2.559, 4.74, 5.474], [1.379, 4.453, 7.977], [9.239, 0.248, 10.967], [4.827, 7.619, 12.248], [1.242, 4.994, 6.426], [0.971, 6.608, 6.457], [2.571, 6.829, 9.572], [2.268, 1.676, 10.274], [10.248, 10.334, 9.785], [6.17, 5.572, 12.432], [7.019, 4.218, 10.25], [9.262, 3.897, 6.886], [3.867, 6.323, 8.715], [3.76, 1.557, 9.632], [5.434, 0.229, 8.142], [4.122, 8.143, 6.327], [10.599, 4.245, 14.85], [6.134, 4.733, 9.015], [9.126, 5.378, 7.528], [7.634, 10.082, 6.485], [3.843, 5.244, 7.521], [9.296, 9.142, 20.084], [5.773, 6.548, 22.405], [5.772, 9.271, 22.212], [0.536, 6.467, 18.682], [9.272, 6.547, 22.404], [7.524, 4.061, 24.166], [5.535, 3.578, 16.892], [5.544, 7.378, 19.365], [9.275, 9.271, 22.212], [0.522, 1.62, 24.216], [9.272, 2.768, 23.793], [7.552, 1.332, 18.8], [0.557, 1.33, 18.841], [4.022, 4.062, 24.167], [9.271, 1.297, 22.404], [5.876, 3.969, 20.097], [4.022, 6.87, 24.219], [7.522, 1.62, 24.222], [9.29, 3.878, 20.037], [10.097, 0.654, 14.535], [7.568, 2.729, 20.248], [9.274, 8.017, 23.795], [0.523, 6.87, 24.218], [0.523, 9.312, 24.169], [2.23, 6.397, 14.07], [2.141, 3.893, 20.011], [3.996, 4.81, 20.412], [0.727, 7.047, 16.713], [7.532, 5.255, 20.565], [7.573, 0.011, 20.583], [0.428, 7.914, 20.26], [0.522, 4.062, 24.167], [2.273, 2.767, 23.793], [7.596, 6.581, 18.84], [5.326, 2.506, 18.874], [4.091, 8.364, 17.079], [7.522, 9.31, 24.169], [1.71, -0.455, 18.384], [7.662, 7.994, 20.323], [9.274, 4.021, 22.209], [0.433, 2.705, 20.36], [2.273, 9.27, 22.212], [5.773, 4.022, 22.21], [5.773, 1.297, 22.406], [3.998, -0.529, 20.345], [5.773, 2.768, 23.794], [7.522, 5.433, 22.693], [4.687, 1.901, 13.302], [0.5, -0.004, 20.556], [2.923, 3.782, 13.05], [2.273, 1.296, 22.404], [1.775, 4.817, 18.257], [4.023, 1.621, 24.219], [4.022, 0.181, 22.695], [5.946, 9.199, 20.105], [7.523, 6.869, 24.22], [2.272, 4.021, 22.21], [2.273, 8.017, 23.794], [0.541, 5.218, 20.526], [9.251, 0.008, 18.488], [0.522, 5.432, 22.692], [5.774, 8.018, 23.795], [0.521, 0.182, 22.694], [2.272, 6.548, 22.402], [4.022, 9.311, 24.17], [9.37, 2.529, 18.4], [4.265, 5.312, 16.631], [2.102, 9.05, 20.076], [9.254, 5.305, 18.576], [7.522, 0.182, 22.695], [4.022, 5.433, 22.692], [4.197, 6.728, 18.086], [2.446, 2.148, 19.02], [5.057, 9.977, 10.829], [2.455, 1.379, 11.854], [10.157, 9.098, 16.648], [2.284, 4.152, 15.771], [0.416, 6.286, 11.805], [8.866, 2.854, 15.586], [3.418, 8.21, 14.93], [6.131, 7.262, 14.499], [2.745, 8.516, 11.314], [9.299, 7.828, 18.428], [2.783, 5.814, 11.929], [8.627, 8.152, 15.07], [2.563, 7.288, 19.135], [6.124, -0.171, 18.475], [6.189, 4.985, 18.37], [3.927, 0.644, 17.894], [0.559, 9.015, 10.328], [10.224, 6.286, 14.189], [8.442, -0.41, 12.914]]}, "run_times": ["melt and quench of 2 cells with the learned potential PET-MAD, 64 runs (164 atoms): 1,995 to 6,386 s each on 4 vCPUs (AMD EPYC, Intel Xeon).", "r²SCAN relaxation, 128 runs (164 atoms): 280 to 3,078 s each on 16 vCPUs (AMD EPYC, Intel Xeon).", "HSE06 single point, 4 runs (164 atoms): 790 to 1,304 s each on 16 vCPUs (AMD EPYC, Intel Xeon)."]}